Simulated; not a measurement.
{"formula": "CuSe3O9", "space_group": "Cc", "property": "refractive index and optical absorption", "method": {"name": "r²SCAN by independent particles, moved to HSE06's gap, without excitons, local fields, phonons or spin–orbit coupling", "program": "dft", "known_error": "We have no test on magnets, and in our tests on 54 other crystals with direct gaps over 1.2 eV, it missed the refractive index measured below the gap by 3% on average."}, "notes": ["The onsets share the error of HSE06's gap. In our tests on nine magnetic oxides of copper, HSE06's gap was always wider than the measured one, by 1.4 eV on average.", "Coordinates of k are in the reciprocal axes of the conventional cell.", "The remaining notes are on the crystal's structure and ground state.", "r²SCAN binds monovalent Cu in oxides too weakly against divalent Cu and the metal, by about 0.1 eV for each Cu atom in our test against measurement. So it makes Cu₂O unstable against CuO and Cu, though the real one is stable.", "r²SCAN can choose the wrong magnetic order, or give one to a crystal that really has none."], "caution": "Some of these results are doubtful; see the notes after them.", "values": {"refractive_index_at_long_wavelengths": 1.78, "electronic_permittivity": 3.17, "refractive_index_at_589_nm": 1.82, "refractive_index_at_589_nm_by_polarisation": {"at 48° from a": 1.76, "along b": 1.8, "at 13° from c": 1.88}, "birefringence_at_long_wavelengths": 0.114, "birefringence_at_589_nm": 0.127, "abbe_number": 31, "onset_of_direct_absorption_at_1_per_μm_eV": 3.93, "onset_above_band_gap_eV": 0.14, "onset_of_direct_absorption_at_10_per_μm_eV": 4.98, "direct_absorption_at_589_nm_per_μm": 0, "efficiency_of_an_ideal_solar_cell_0.5_μm_thick_by_direct_absorption_percent": 0.1}, "structure": {"cell": {"a": 12.58, "b": 7.968, "c": 9.811, "beta": 124.78}, "sites": [["Cu", "4a", 0, 0.1679, 0], ["Se", "4a", 0.14, 0.1428, 0.8156], ["Se", "4a", 0.2075, 0.4835, 0.2048], ["Se", "4a", 0.347, 0.2108, 0.6485], ["O", "4a", 0.0066, 0.1305, 0.8127], ["O", "4a", 0.1, 0.0597, 0.6426], ["O", "4a", 0.0963, 0.4172, 0.7093], ["O", "4a", 0.1575, 0.3094, 0.0973], ["O", "4a", 0.2622, 0.1072, 0.4767], ["O", "4a", 0.2429, 0.3997, 0.5843], ["O", "4a", 0.3387, 0.4644, 0.3913], ["O", "4a", 0.3717, 0.1466, 0.8186], ["O", "4a", 0.4822, 0.2781, 0.6775]], "relaxed_in": "r²SCAN", "starting_structure": "a calculated one from the Alexandria database"}, "ground_state": {"method": "r²SCAN", "program": "dft", "energy_above_hull_meV_per_atom": 76, "magnetic_order": "ferromagnetic"}, "notes_on_the_results": {"notes": ["Every transition is moved up by 2.33 eV, which makes the least direct gap 3.87 eV, as in HSE06. The band gap in HSE06 is 3.78 eV, and without phonons nothing is absorbed between the two.", "The transition across r²SCAN's least direct gap, at a point near k = (1, 0.2, 0), is forbidden or nearly so: its Kane energy 2|p|²/m is under 0.01 eV. No transition at that point up to 3.0 eV higher has a mean Kane energy of 1 eV.", "Some polarisation reaches 1 per μm at 3.89 eV, and at 3.98 eV all of them do, a spread of 0.09 eV. The first polarisation lies along b and the last at 15° from a, 90° apart.", "Up to 11 eV, the mean ε₂, smoothed by 0.1 eV, has 5 peaks, of which the lowest in energy and the most prominent are 1.3 at 5.1 eV, 2.7 at 6.2 eV, 2.9 at 7.3 eV and 2.8 at 9.4 eV.", "The shift exceeds the gap that it corrects, so the strength of the absorption near the edge is uncertain. Where that absorption is strong, the index is uncertain too, even at long wavelengths. In a magnet one shift for all transitions is crude, and those within an ion's own shell, which colour many such crystals, are missing. Local fields, which are strong in a molecule or a molecular ion, would lower the index most along its bonds, and can halve the birefringence.", "The remaining notes are on the crystal's structure and ground state.", "Without a U, the gap in r²SCAN of a compound with moments on an open d shell can be several times too narrow."]}, "run_times": {"this_property": ["HSE06 single point with band energies (26 atoms, 18 k-points, bands at 6 k-points, spin-polarised): 96 s on 16 vCPUs (AMD EPYC).", "r²SCAN single point with independent-particle optics (26 atoms, 128 k-points, 206 bands, k·p interpolation between the k-points, spin-polarised): 2.5 min on 16 vCPUs (AMD EPYC).", "r²SCAN single point with independent-particle optics (26 atoms, 128 k-points, 1 k-point for the optics, 39 empty bands, spin-polarised): 2.5 min on 16 vCPUs (AMD EPYC).", "Together these used 1.8 vCPU-hours."]}}